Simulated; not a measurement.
{"formula": "GeS", "space_group": "Pnma", "property": "the band gap as a Kohn–Sham gap plus an explicit derivative discontinuity", "method": {"name": "the GLLB-SC potential, starting from the crystal as relaxed in r²SCAN+rVV10", "program": "GPAW 26.7.0", "run_in": "GLLB-SC", "in_general": "Kuisma and colleagues' potential (2010) models exact exchange, and jumps when an electron is added. It runs self-consistently on the ground state's structure, in any antiferromagnetic order, without spin–orbit coupling. Against measured gaps (Tran and Blaha's list, 2017), at measured cells, ours err by 0.35 eV without bias for 29 common s–p semiconductors. They average 0.8 eV too high for 19 wide-gap insulators, and 0.9 too low for four copper(I) compounds. GPAW gives the levels and the discontinuity, and our own scripts find the band edges. Any check in JDFTx uses pseudopotentials from an atomic solver of our own, since it can't read GPAW's files."}, "values": {"band_gap_in_GLLB-SC_in_eV": 1.91, "excess_of_the_least_direct_gap_over_the_band_gap_in_GLLB-SC_in_eV": 0.01}, "structure": {"cell": {"a": 10.574, "b": 3.604, "c": 4.424}, "sites": [["Ge", "4c", 0.1244, 0.25, 0.1302], ["S", "4c", 0.3476, 0.25, 0.9902]], "relaxed_in": "r²SCAN+rVV10", "starting_structure": "a measured one from the Crystallography Open Database"}, "notes_on_the_results": {"notes": ["Band gap in GLLB-SC, by GPAW, on the structure that r²SCAN+rVV10 gave: 1.91 eV, indirect, from Γ to a point near k = (0, 0.36, 0). The least direct gap is 1.92 eV, at Γ. Here k is in the reciprocal axes of the conventional cell.", "The Kohn–Sham levels lie 1.34 eV apart, and the derivative discontinuity raises the empty ones by 0.56 eV.", "Band gap in r²SCAN+rVV10 itself, by our DFT code in the ground state: 1.29 eV, direct, at Γ."]}, "run_times": {"this_calculation": ["GPAW, GLLB-SC ground state and band-edge search (8 atoms, 60 k-points): 49 s on 16 vCPUs (Intel Xeon)."]}}